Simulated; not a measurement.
{"formula": "Fr2NaPuCl6", "space_group": "Fm-3m", "property": "band gap", "method": {"name": "HSE06, without phonons or spin–orbit coupling", "program": "dft", "known_error": "We have no test on such magnets, and in our tests on four magnetic dioxides of actinides HSE06 missed the measured gap by 0.3 eV on average."}, "notes": ["Whether the gap is direct is judged in the zone of the magnetic cell, which is twice as large as the crystal's primitive cell and folds its bands.", "Spin–orbit coupling, which is left out, splits the 5f bands of plutonium, and may change this gap markedly.", "HSE06 with spin–orbit coupling isn't set up here for magnets.", "The remaining notes are on the crystal's structure and ground state.", "Nearly all the compounds of Fr from which the hull is built are copies of like elements' compounds, so a missing competing phase is likelier than usual.", "A partly filled 5f shell has several states in r²SCAN, and a calculation can end in one that is up to 0.1 eV per atom above the lowest, with another gap and another ranking of the magnetic orders.", "r²SCAN puts the filled 5f levels of plutonium too high and the empty ones too low, so the real gap may be much wider than r²SCAN's, as it was by 1.5 to 2 eV in our tests of three dioxides. Spin–orbit coupling, which is left out, splits the 5f bands of plutonium, and may change the band gap markedly.", "r²SCAN+rVV10 can choose the wrong magnetic order, or give one to a crystal that really has none."], "caution": "The crystal's structure or ground state is in some doubt; see the notes after the results.", "values": {"band_gap_eV": 3.77, "gap_type": "direct", "least_direct_gap_eV": 3.77, "band_gap_with_spin_orbit_eV": null}, "structure": {"cell": {"a": 10.828}, "sites": [["Fr", "8c", 0.25, 0.25, 0.25], ["Na", "4a", 0, 0, 0], ["Pu", "4b", 0.5, 0.5, 0.5], ["Cl", "24e", 0.2506, 0, 0]], "relaxed_in": "r²SCAN+rVV10", "starting_structure": "a guess, made by putting other elements into another crystal's structure, with its cell estimated from like compounds, by learned potentials and a fit to DFT's volumes"}, "ground_state": {"method": "r²SCAN+rVV10", "program": "dft", "energy_above_hull_meV_per_atom": 0, "band_gap_eV": 1.15, "magnetic_order": "antiferromagnetic", "kind_of_order_is_decided_in_this_method": false}, "notes_on_the_results": {"notes": ["The remaining notes are on the crystal's structure and ground state.", "The ground state's moments on plutonium are the spins alone, without the orbital moments that spin–orbit coupling brings. The real moments on plutonium, and their order, may be quite different, or they may vanish.", "The magnetic order is undecided, since the states that were compared may fill their orbitals differently.", "In its magnetic order, a distortion strains the crystal by up to 0.2%, which is averaged out in the structure that is given."]}, "run_times": {"this_property": ["HSE06 single point with band energies, 2 runs (20 atoms, 8 k-points, bands at 1 k-point, spin-polarised): 3.4 to 5.2 min each on 32 vCPUs (Intel Xeon).", "PBEsol+U single point, 6 runs (20 atoms, 4 k-points, spin-polarised): 20 to 38 s each on 4 vCPUs (Intel Xeon), summing to 3.2 min.", "PBEsol+U search for the lowest filling of the orbitals (20 atoms, 4 k-points, spin-polarised, light settings): 4.6 min on 4 vCPUs (Intel Xeon).", "Together these used 5.1 vCPU-hours."]}}